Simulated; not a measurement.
{"formula": "Zr3Ru2RhGa3", "space_group": "P-62m", "property": "plasma frequency and Fermi velocity", "method": {"name": "r²SCAN", "program": "The DFT code and BoltzTraP2 26.3.1", "known_error": "In our tests on 28 metals, its plasma frequencies missed the measured ones by 13% in the median and were mostly too high, most of all in the magnets Fe and FeSn, at 1.7 and 2.6 times the measured."}, "notes": ["BoltzTraP2 interpolated the bands from 1820 irreducible k-points. The sums over the Fermi surface are at 300 K, without spin–orbit coupling. The plasma frequency is Drude's, unscreened. All electrons are taken to have one mean free path λ, which isn't calculated. Correlations that make electrons heavier are left out."], "values": {"plasma_frequency_eV": 3.33, "rms_fermi_velocity_1e5_m_per_s": 3.29, "resistivity_times_mean_free_path_1e-16_ohm_m2": 16.0, "lowest_plasma_frequency_eV": 2.86, "highest_plasma_frequency_eV": 4.11, "resistivity_times_mean_free_path_along_best_axis_1e-16_ohm_m2": 11.0, "resistivity_times_mean_free_path_along_worst_axis_1e-16_ohm_m2": 20.8}, "structure": {"cell": {"a": 7.234, "c": 3.346}, "sites": [["Zr", "3f", 0.3998, 0, 0], ["Ru", "2d", "1/3", "2/3", 0.5], ["Rh", "1a", 0, 0, 0], ["Ga", "3g", 0.7315, 0, 0.5]], "relaxed_in": "r²SCAN", "starting_structure": "a calculated one from the Open Quantum Materials Database"}, "ground_state": {"method": "r²SCAN", "program": "dft", "energy_above_hull_meV_per_atom": 41, "magnetic_order": "none"}, "notes_on_the_results": {"notes": ["The plasma frequency is 2.86 eV in the ab plane and 4.11 along c, with a root mean square of 3.33. On their own k-mesh, these sums have 0.66 states per eV and atom at the Fermi level.", "The resistivity times λ is 20.8 × 10⁻¹⁶ Ω m² in the ab plane and 11.0 along c, with a harmonic mean of 16.0."]}, "run_times": {"this_property": ["r²SCAN single point with band energies, 2 runs (9 atoms, 432 k-points): 25 s (bands at 64 k-points) and 39 s (bands at 132 k-points) on 4 vCPUs (AMD EPYC).", "r²SCAN single point with band energies, 8 runs (9 atoms, 432 k-points): from 13 s (bands at 294 k-points) to 26 s (bands at 910 k-points) on 16 vCPUs (AMD EPYC), summing to 2.9 min.", "BoltzTraP2, band interpolation and Boltzmann transport, 5 runs (9 atoms, 6 bands): from 4 s (64 irreducible k-points) to 28 s (1,820 irreducible k-points) on 4 vCPUs (Intel Xeon), summing to 50 s.", "Together these used 54 vCPU-minutes."]}}